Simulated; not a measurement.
{"fragment": "HF", "formula": "HF", "face": "IrAl(110)", "about": "Part of a network of reactions for the thermal atomic layer deposition of IrAl on itself. The slab was cut from the crystal at rev-vdW-DF2's lattice (a = 3.006 Å), and is 6.5 Å thick, with its lowest 50% of atoms held and Al and Ir outermost. In rev-vdW-DF2 it had the lowest surface energy, by only 1 to 3%, of 8 endings of 5 low-index faces that aren't polar, each in its smallest cell, at chemical potentials midway between those of the film's equilibria with its two neighbouring solids. In rev-vdW-DF2's tests of this slab with Cl, CO and an adatom, a finer k-mesh than the energies' moved an energy of adsorption by up to 0.04 eV (2.2%), a wider cell (where the site was the same) by 0.02 eV (1.0%), and more held layers by 0.08 eV (4.1%), where the percentages are of those energies' mean size.", "method": "Plane-wave PAW DFT. rev-vdW-DF2 made the structures and vibrations, from starts that learned potentials proposed, and r²SCAN+rVV10, optB88-vdW and RPBE are single points on those structures. optB88-vdW is close kin to rev-vdW-DF2, so their agreement shows little, and RPBE has no dispersion, so it binds large fragments too weakly. A star marks what is adsorbed. Each fragment is alone in its cell on a clean face, where a film that grows is crowded and rough. Energies are electronic, with no zero-point energy unless they say so. The slab is Al32Ir32, with its lowest 32 atoms held, in a cell of 1.02 nm² by 22.5 Å, with a dipole correction. Its k-mesh is 2×2 shifted for structures and 3×3 for energies, which are extrapolated from a Gaussian smearing of 0.2 eV. Each energy had a search for lower electronic states. rev-vdW-DF2's also tested for a magnet, and the other methods have spin only where it found one. Free molecules and solids were relaxed in rev-vdW-DF2 too, in cells and meshes of their own, and each method has one cutoff for them and the slab. Atoms count as bonded within 1.22 times the sum of their covalent radii plus 0.1 Å, and hollows of different stacking aren't told apart. Wavenumbers are with the slab held still, so by the reduced mass the stretch of a bond to one of its atoms is too low, by up to about half where that atom is much the lighter.", "search": "The learned potential PET-MAD relaxed 32 starts, which were made by docking it at random sites. It then tried 16 changes to the lowest. Another learned potential relaxed 48 more starts. DFT relaxed 5 of the proposed structures.", "known_errors": ["Against 9 binding energies of H, O and small molecules on Ru, Rh and Ir, derived from measurements, the mean absolute error was 0.33 eV (29% of the mean size) in rev-vdW-DF2, 0.49 (43%) in r²SCAN+rVV10, 0.33 (29%) in optB88-vdW and 0.29 (25%) in RPBE. In rev-vdW-DF2, all of them were too strong. RPBE's error is mostly that of NH₃ and two alkanes, which it binds too weakly or not at all. In rev-vdW-DF2, 7 differences between them of over 0.2 eV (0.61 on average) were 25% off, and 100% had the right sign. So rev-vdW-DF2 missed our pass mark (0.2 eV and 25%, with differences under 50% off and 85% right in sign). Trends between faces are barely tested. No measured case had a halogen, a precursor or a large ligand, or was on Mo or a compound.", "A random 75 early fragments were searched again, about three times as hard and from another seed. In rev-vdW-DF2 that found a state over 0.1 eV lower (3% of a mean formation energy) in 6 of them, by at most 0.8 eV. The larger ones among them had had about 50 to 65 starts on PET-MAD, where later ones have 112."], "first_starts_that_became_something_else_on_PET-MAD": {"F* + H*": 18}, "adsorption_energy_eV": {"reaction": "HF(g) → HF*", "rev-vdW-DF2": -0.27, "r²SCAN+rVV10": -0.31, "optB88-vdW": -0.29, "RPBE": 0.0, "range": "0.31 eV, 143% of their mean size (0.04 eV without RPBE)", "signs": "too near zero to tell"}, "desorption": {"about": "Whole, by detailed balance with an ideal gas, assuming that every collision sticks with no barrier, on 15 sites a nm². It may react sooner. The adsorbate's atoms vibrate harmonically on a rigid slab, with imaginary modes and those under 50 cm⁻¹ raised to that, which understates the entropy of what is loosely bound.", "°C": [200, 300, 400], "rev-vdW-DF2_zero_point_change_on_adsorbing_eV": 0.02, "free_energy_of_adsorption_at_10_Pa_eV": {"rev-vdW-DF2": [0.71, 0.92, 1.12], "r²SCAN+rVV10": [0.68, 0.88, 1.08], "optB88-vdW": [0.7, 0.9, 1.1]}, "log10_rate_constant_per_s": {"rev-vdW-DF2": [11.8, 12.3, 12.6], "r²SCAN+rVV10": [11.5, 12.0, 12.3], "optB88-vdW": [11.7, 12.2, 12.5], "range": [0.3, 0.3, 0.3]}, "unbound_at_this_structure_or_too_weakly_bound_for_a_rate_in": ["RPBE"]}, "in_rev-vdW-DF2": {"bonded": "F to 1 Al", "bonds_to_the_slab_Å": {"F1–Al(s)": [2.19]}, "own_bonds_Å": {"F1–H2": 0.98}, "bader_charge_e": -0.16, "bader_charges_e": {"F1": -0.79, "H2": 0.63}, "work_function_eV": {"clean": 5.22, "with_it": 5.23}, "largest_move_of_a_slab_atom_Å": 0.15, "wavenumbers_cm-1": "78 111 116 378 676 2921", "poses_and_their_eV_above_it_on_the_structures_mesh": [["F to 1 Al", 0.0], ["no bond to the slab", 0.05]], "structure_Å": "F1 0.00 0.00 2.26; H2 0.41 -0.83 1.92; Al(s) -0.25 0.51 0.14"}, "run_times": ["a search for a fragment's poses with the learned potential PET-MAD (66 atoms): 208 s on 16 vCPUs (Intel Xeon).", "relaxations with a learned potential, and not DFT (66 atoms): 6 s on one shared H100.", "rev-vdW-DF2 relaxation of a slab, 6 runs (64 to 66 atoms): 18 to 111 s each on 16 vCPUs (AMD EPYC, Intel Xeon).", "rev-vdW-DF2 single point on a slab, with a search for lower electronic states, 4 runs (64 to 66 atoms): 18 to 173 s each on 16 vCPUs (AMD EPYC).", "r²SCAN+rVV10 single point on a slab, with a search for lower electronic states, 2 runs (64 to 66 atoms): 67 to 97 s each on 16 vCPUs (AMD EPYC).", "optB88-vdW single point on a slab, with a search for lower electronic states, 2 runs (64 to 66 atoms): 24 to 41 s each on 16 vCPUs (AMD EPYC).", "RPBE single point on a slab, with a search for lower electronic states, 2 runs (64 to 66 atoms): 18 to 24 s each on 16 vCPUs (AMD EPYC).", "rev-vdW-DF2 force constants of an adsorbate by finite differences in the DFT code (66 atoms): 98 s on 16 vCPUs (AMD EPYC)."]}